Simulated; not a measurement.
{"formula": "CuCrZrS4", "space_group": "P2/m", "property": "magnetic ground state among collinear orders", "method": {"name": "r²SCAN", "program": "dft", "known_error": "On insulators without a U in our tests, it told rightly whether a magnet has a net moment or is an antiferromagnet in 124 of 135, missed measured ordered moments by 0.4 μB on average, and gave an order to 9 of 22 that really have none. Its competing phases and elements may have used any of our builds. Put on one zero, their energies agreed within 0.13 meV per atom in nine of ten, but about one magnetic run in fifty ended in another state."}, "notes": ["The moments are spins alone, and a site's is that within a sphere whose radius is about 0.4 of its atom's shortest bond.", "A label such as S2 counts that element's sites, in the structure's order."], "caution": "Some of these results are doubtful; see the notes after them.", "values": {"magnetic_order": "antiferromagnetic", "kind_of_order_is_decided_in_this_method": true, "net_moment_μB_per_formula_unit": 0.0, "site_moments_μB": {"Cr": [2.74, -2.74], "S2": [0.04, -0.04]}, "list_of_orders": [{"order": "the ground state's order (spins opposed in none of the Cr–Cr pairs at 3.57 Å, all at 5.88 Å and all at 6.11 Å)", "energy_meV_per_magnetic_atom": -8.8}, {"order": "spins opposed in none of the Cr–Cr pairs at 3.57 Å, half at 5.88 Å and all at 6.11 Å", "energy_meV_per_magnetic_atom": -7.9}, {"order": "spins opposed in none of the Cr–Cr pairs at 3.57 Å, none at 5.88 Å and all at 6.11 Å", "energy_meV_per_magnetic_atom": -6.9}, {"order": "spins opposed in none of the Cr–Cr pairs at 3.57 Å, all at 5.88 Å and none at 6.11 Å", "energy_meV_per_magnetic_atom": -2.5}, {"order": "parallel spins", "energy_meV_per_magnetic_atom": 0}, {"order": "spins opposed in all of the Cr–Cr pairs at 3.57 Å, all at 5.88 Å and none at 6.11 Å", "energy_meV_per_magnetic_atom": 14.0}]}, "structure": {"cell": {"a": 5.878, "b": 3.573, "c": 6.109, "beta": 92.11}, "sites": [["Cu", "1a", 0, 0, 0], ["Cr", "1d", 0.5, 0, 0], ["Zr", "1h", 0.5, 0.5, 0.5], ["S", "2m", 0.2521, 0, 0.3124], ["S", "2n", 0.2595, 0.5, 0.8408]], "relaxed_in": "r²SCAN", "starting_structure": "a calculated one from the Materials Project"}, "ground_state": {"method": "r²SCAN", "program": "dft", "energy_above_hull_meV_per_atom": 75}, "notes_on_the_results": {"notes": ["By their coarse meshes of k-points, the list's energies can be several meV off.", "The crystal lies 75 meV per atom above another structure of this formula, one from the Materials Project in space group Imma.", "Spins are parallel out to 3.57 Å, and opposed in all of the Cr–Cr pairs at 5.88 Å and in all at 6.11 Å. The spins form alternating (1 0 −1) layers, 4.3 Å apart.", "This is the lowest state found from 11 collinear starts. The list's distances and energies, per Cr, are from rougher runs with fewer k-points, on the structure relaxed from parallel spins. With the full k-points, and relaxed only where that promised a gain, this state lies 8.8 meV per Cr below parallel spins. Relaxing this order promised next to no gain, so its structure is the one to which the parallel start relaxed. The list leaves out further states, from +3.4 up.", "Calculated moments can open a gap as narrow as this crystal's in one that is really a metal, as r²SCAN's do in TaSe₂, though a real gap may also be wider."]}}